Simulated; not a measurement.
{"formula": "Ba2Mg12Al5", "space_group": "R-3m", "property": "orbital make-up of the electronic states", "method": {"name": "r²SCAN, with Löwdin's projections of the states", "program": "our DFT code", "known_error": "In our tests on 61 crystals, our DFT code and VASP agreed within 0.05 eV on a centre and 1 point on a share nine times in ten, but another choice of orbitals often changes a share by 10 to 60% of itself, and typically moves a centre by 0.1 eV, or by 0.3 for an early metal's d and 0.7 for a metal's p."}, "notes": ["Our DFT code projects the states on free atoms' orbitals, made orthogonal by Löwdin's method, and our own script averages over energy, so counts and shares are approximate.", "A shell's centre is the mean energy of the middle 80% of its filled states, over all its element's atoms, and its marks are the means around their 10% and 90% points. Its count includes its share of the bonds, so a formally empty shell has one too.", "Energies are from the Fermi level, and states are counted down to −17 eV. A shell may have gaps between its marks, so its centre is a mean and needn't be a level. Weight in a distant band can pull a mark far out, and the centre too.", "Densities of states are of both spins, and are converged to about 5%, except beside narrow peaks and in dips. Those at the Fermi level are averaged over about 0.1 eV, so beside a steep edge they take in its tail.", "The empty d shell of Ba is projected on for the shares, and not for the counts.", "The d shell of Ba is wide enough to take in part of the neighbours' states, so its weight at the Fermi level can be too high.", "These states are calculated without spin–orbit coupling, which would split Ba 5p."], "caution": "Some of these results are doubtful; see the notes after them.", "structure": {"cell": {"a": 10.287, "c": 14.918}, "sites": [["Ba", "6c", 0, 0, 0.327], ["Mg", "18f", 0.2904, 0, 0], ["Mg", "18h", 0.1634, 0.8366, 0.1788], ["Al", "6c", 0, 0, 0.0911], ["Al", "9d", 0.5, 0, 0.5]], "relaxed_in": "r²SCAN", "starting_structure": "a calculated one from the Alexandria database"}, "values": {"filled_shells": {"Ba 5p": {"electrons_per_atom": 6.0, "centre_eV": -13.71, "lower_mark_eV": -13.8, "upper_mark_eV": -13.7}, "Al 3p": {"electrons_per_atom": 3.1, "centre_eV": -2.73, "lower_mark_eV": -5.7, "upper_mark_eV": -0.7}}, "states_at_the_fermi_level_per_eV_per_atom": 0.31, "mean_states_per_eV_per_atom_in_ranges_from_the_fermi_level": {"−1.5 to 0 eV": 0.42, "−0.3 to 0 eV": 0.34, "0 to 0.3 eV": 0.31, "0 to 1.5 eV": 0.43}, "shares_at_the_fermi_level_percent": {"Al 3p": 34, "Ba 5d": 18, "the rest": 48}, "states_at_the_fermi_level_per_eV_per_atom_of_its_element": {"Ba 5d": 0.54, "Al 3p": 0.41}}, "ground_state": {"method": "r²SCAN", "program": "our DFT code", "energy_above_hull_meV_per_atom": 35, "magnetic_order": "none"}, "notes_on_the_results": {"notes": ["Within 1.5 eV of the Fermi level the density of states, per eV and atom and averaged over about 0.1 eV, is highest (0.57) at the upper end of that range. Within 1.5 eV of the Fermi level it is lowest (0.29) at +0.15 eV.", "The rest of the states lies in shells that aren't named, such as most elements' outer s, or in no orbital, as between the atoms. At the Fermi level it is so large that the named shells are a poor description. Most metals' empty p shells aren't projected on, so their neighbours' counts and shares take in part of that weight."]}, "run_times": {"this_property": ["Our DFT code, r²SCAN single point with density of states, 2 runs (19 atoms, 5×5×5 k-mesh, 9×9×9 k-mesh for the density of states): 30 to 31 s each on 16 vCPUs (AMD EPYC).", "Of these, the runs added for the analysis of the shells (methods run: r²SCAN) used 8.3 vCPU-minutes.", "Of these, the runs added for the analysis of the Fermi level (methods run: r²SCAN) used 8.0 vCPU-minutes.", "A calculation may also rest on runs that weren't added for it."]}}